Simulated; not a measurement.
{"formula": "KMnO4", "space_group": "Pnma", "property": "effective masses", "method": {"name": "r²SCAN without spin–orbit coupling or phonons, as the bare bands' conductivity masses, averaged over each edge's carriers at 300 K", "program": "The DFT code and BoltzTraP2 26.3.1"}, "notes": ["A carrier's mass is the harmonic mean over directions.", "The distance to the next band is the least at one k-point, among the states within 0.1 eV of the edge.", "Coordinates of k are in the reciprocal axes of the conventional cell.", "The remaining notes are on the crystal's structure and ground state.", "The gap in r²SCAN is typically 20 to 30% too narrow, by our tests."], "caution": "Some of these results are doubtful; see the notes after them.", "values": {"electron_mass_mₑ": 7.6, "electron_masses_by_direction_mₑ": {"along a": 5.3, "along b": 9.2, "along c": 10}, "electron_density_of_states_mass_mₑ": 11, "effective_density_of_conduction_states_at_300_K_per_cm3": 9.2e+20, "conduction_bottom_at": "Γ", "distance_to_the_next_conduction_band_eV": 0.0, "hole_mass_mₑ": 5.6, "hole_masses_by_direction_mₑ": {"along b": 2.7, "along c": 7.6, "along a": 29}, "hole_density_of_states_mass_mₑ": 10, "effective_density_of_valence_states_at_300_K_per_cm3": 8.5e+20, "valence_top_at": "near k = (0, 0, 0.33)", "distance_to_the_next_valence_band_eV": 0.0}, "structure": {"cell": {"a": 9.041, "b": 5.645, "c": 7.362}, "sites": [["K", "4c", 0.1817, 0.25, 0.1571], ["Mn", "4c", 0.0625, 0.25, 0.6925], ["O", "4c", 0.1869, 0.25, 0.5394], ["O", "4c", 0.4025, 0.25, 0.8973], ["O", "8d", 0.081, 0.0192, 0.8164]], "relaxed_in": "r²SCAN", "starting_structure": "a measured one from the Crystallography Open Database"}, "ground_state": {"method": "r²SCAN", "program": "dft", "energy_above_hull_meV_per_atom": 25, "magnetic_order": "none"}, "notes_on_the_results": {"on_the_method": {"known_error": "We have no test on bands as narrow as its electrons' and holes', whose masses depend strongly on the functional, and whose real carriers often hop as small polarons."}}, "run_times": {"this_property": ["r²SCAN single point with band energies, 5 runs (24 atoms, 24 k-points): from 9 s (bands at 36 k-points) to 29 s (bands at 320 k-points) on 16 vCPUs (AMD EPYC), summing to 1.8 min.", "r²SCAN single point with band energies (24 atoms, 24 k-points, bands at 1 k-point): 12 s on 4 vCPUs (AMD EPYC).", "BoltzTraP2, band interpolation and Boltzmann transport (24 atoms, 20 bands, 463 irreducible k-points): 8 s on 4 vCPUs (AMD EPYC).", "Together these used 30 vCPU-minutes."]}}